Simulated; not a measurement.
{"formula": "CaNb2O4", "space_group": "Pbcm", "property": "surface energy and band edges", "of": {"face": "(1 1 0)", "termination": "2 Nb, with 4 O at 0.22 Å and Ca at 0.44 Å beneath it as cut"}, "method": {"name": "r²SCAN on a slab, with HSE06 for the band edges that are marked so", "program": "dft", "known_error": "In our tests on ten faces, ionisation energies were on average 0.4 eV off in HSE06 and 0.8 in r²SCAN, and up to 1.1 and 1.7 too low (MgO), and seven faces' affinities 0.3 and 0.4 eV off on average, and up to 0.9 and 1.2; the surface energy is untested."}, "notes": ["The band edges are the crystal's own, and leave out the face's states in the gap.", "The slab is bare and stoichiometric. A learned potential (PET-OMat) chose its cut and starting positions, from which r²SCAN relaxed it, with its middle held. A reconstruction may have been missed.", "The remaining notes are on the crystal's structure and ground state.", "The gap in r²SCAN is typically 20 to 30% too narrow, by our tests."], "structure": {"cell": {"a": 5.058, "b": 11.896, "c": 5.844}, "sites": [["Ca", "4d", 0.1914, 0.0038, 0.25], ["Nb", "4c", 0.3441, 0.25, 0], ["Nb", "4d", 0.1596, 0.7463, 0.25], ["O", "4d", 0.4859, 0.8565, 0.25], ["O", "4d", 0.494, 0.6401, 0.25], ["O", "8e", 0.0075, 0.1378, 0.5043]], "relaxed_in": "r²SCAN", "starting_structure": "a measured one from the Crystallography Open Database", "slab": {"atoms": 140, "thickness_A": 23.3, "surface_cell": {"a": 5.84, "b": 12.93, "gamma": 90.0}}}, "values": {"surface_energy_J_per_m2": 1.76, "ionisation_energy_eV": 3.67, "electron_affinity_eV": 2.15, "ionisation_energy_hse06_eV": 3.92, "electron_affinity_hse06_eV": 1.84, "gap_at_face_eV": 0.19, "empty_surface_states_below_conduction_bottom_eV": 1.34, "tensile_surface_stress_averaged_over_directions_N_per_m": 1.8, "outer_atoms_move_out_from_slab_middle_A": {"Nb": -0.01}}, "ground_state": {"method": "r²SCAN", "program": "dft", "energy_above_hull_meV_per_atom": 0, "magnetic_order": "none"}, "notes_on_the_results": {"notes": ["The cut breaks 10.6 Nb–Nb (2.94 Å), 10.6 Nb–O (2.16 Å) and 7.9 Ca–O (2.27 to 2.37 Å) bonds per nm², for the two new faces together.", "Another cut of this face gives 1.91 J/m²."]}, "run_times": {"this_property": ["The learned potential PET-OMat, first guess at the structure, which DFT may not use (28 atoms): 9 s on 4 vCPUs (AMD EPYC).", "The learned potential PET-OMat, screening and relaxations of candidate slabs, 5 runs: from 10 s (at most 128 atoms) to 9.8 min (at most 128 atoms, 12 faces) on 16 vCPUs (AMD EPYC), summing to 22 min.", "r²SCAN relaxation in a fixed cell, 9 runs (cell with vacuum): from 50 s (28 atoms, 12 k-points, 4 steps) to 71 min (140 atoms, 4 k-points, 13 steps) on 16 vCPUs (AMD EPYC), summing to 3.9 h.", "r²SCAN single point, 13 runs: from 21 s (28 atoms, 120 k-points) to 14 min (196 atoms, 9 k-points, cell with vacuum) on 16 vCPUs, summing to 47 min.", "r²SCAN single point, 2 runs (28 atoms): 41 s (90 k-points) and 41 s (12 k-points, cell with vacuum) on 4 vCPUs (Intel Xeon).", "r²SCAN single point (140 atoms, 50 k-points, cell with vacuum): 9.8 min on 32 vCPUs (AMD EPYC).", "r²SCAN single point with band energies, 3 runs (cell with vacuum): from 2.5 min (56 atoms, 30 k-points, bands at 28 k-points) to 50 min (140 atoms, 15 k-points, bands at 18 k-points) on 16 vCPUs, summing to 95 min.", "r²SCAN single point with band energies, 2 runs (28 atoms, 24 k-points, bands at 1 k-point): 23 to 35 s each on 4 vCPUs.", "r²SCAN single point with band energies (140 atoms, 50 k-points, bands at 18 k-points, cell with vacuum): 11 min on 32 vCPUs (AMD EPYC).", "HSE06 single point with band energies (28 atoms, 24 k-points, bands at 3 k-points): 2.8 min on 16 vCPUs (AMD EPYC).", "HSE06 single point, 2 runs (cell with vacuum): 4.2 min (28 atoms, 12 k-points) and 96 min (84 atoms, 6 k-points) on 16 vCPUs.", "HSE06 single point, unfinished (84 atoms, 8 k-points, cell with vacuum): 5.0 h on 32 vCPUs (Intel Xeon).", "HSE06 single point, out of memory (140 atoms, 4 k-points, cell with vacuum): 55 s on 16 vCPUs (Intel Xeon).", "Together these used 305 vCPU-hours.", "These runs were for 4 cuts of its faces together."]}}